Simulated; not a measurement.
{"formula": "BaAu2Si", "space_group": "I-42d", "property": "plasma frequency and Fermi velocity", "method": {"name": "r²SCAN", "program": "The DFT code and BoltzTraP2 26.3.1", "known_error": "In our tests on 28 metals, its plasma frequencies missed the measured ones by 13% in the median and were mostly too high, most of all in the magnets Fe and FeSn, at 1.7 and 2.6 times the measured."}, "notes": ["BoltzTraP2 interpolated the bands from 1391 irreducible k-points. The sums over the Fermi surface are at 300 K, without spin–orbit coupling. The plasma frequency is Drude's, unscreened. All electrons are taken to have one mean free path λ, which isn't calculated. Correlations that make electrons heavier are left out."], "caution": "Some of these results are doubtful; see the notes after them.", "structure": {"cell": {"a": 5.419, "c": 15.891}, "sites": [["Ba", "4a", 0, 0, 0], ["Au", "8d", 0.4386, 0.25, 0.125], ["Si", "4b", 0, 0, 0.5]], "relaxed_in": "r²SCAN", "starting_structure": "a calculated one from the Alexandria database"}, "values": {"plasma_frequency_eV": 0.64, "rms_fermi_velocity_1e5_m_per_s": 2.68, "resistivity_times_mean_free_path_1e-16_ohm_m2": 355, "lowest_plasma_frequency_eV": 0.55, "highest_plasma_frequency_eV": 0.8, "resistivity_times_mean_free_path_along_best_axis_1e-16_ohm_m2": 256, "resistivity_times_mean_free_path_along_worst_axis_1e-16_ohm_m2": 439}, "ground_state": {"method": "r²SCAN", "program": "dft", "energy_above_hull_meV_per_atom": 86, "magnetic_order": "none"}, "notes_on_the_results": {"notes": ["The plasma frequency is 0.55 eV in the ab plane and 0.80 along c, with a root mean square of 0.64. On their own k-mesh, these sums have 0.064 states per eV and atom at the Fermi level.", "The resistivity times λ is 439 × 10⁻¹⁶ Ω m² in the ab plane and 256 along c, with a harmonic mean of 355.", "In this method it has few carriers, whose number rests on a slight overlap of the bands, so these figures are only rough.", "The remaining notes are on the crystal's structure and ground state.", "The ground state's bands, in r²SCAN, touch or overlap only slightly, and that functional can close a real gap."]}, "run_times": {"this_property": ["r²SCAN single point with band energies, 2 runs (8 atoms, 200 k-points): 29 s (bands at 38 k-points) and 47 s (bands at 89 k-points) on 4 vCPUs (Intel Xeon).", "r²SCAN single point with band energies, 7 runs (8 atoms, 200 k-points): from 22 s (bands at 320 k-points) to 89 s (bands at 1,391 k-points) on 16 vCPUs (Intel Xeon), summing to 4.4 min.", "BoltzTraP2, band interpolation and Boltzmann transport, 5 runs (8 atoms, 4 bands): from 3 s (38 irreducible k-points) to 12 s (1,391 irreducible k-points) on 4 vCPUs (AMD EPYC), summing to 27 s.", "Together these used 78 vCPU-minutes."]}}